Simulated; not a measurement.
{"formula": "KPbScCl6", "space_group": "P-31c", "property": "orbital make-up of the electronic states", "method": {"name": "r²SCAN+rVV10, with Löwdin's projections of the states", "program": "our DFT code", "known_error": "In our tests on 61 crystals, our DFT code and VASP agreed within 0.05 eV on a centre and 1 point on a share nine times in ten, but another choice of orbitals often changes a share by 10 to 60% of itself, and typically moves a centre by 0.1 eV, or by 0.3 for an early metal's d and 0.7 for a metal's p."}, "notes": ["Our DFT code projects the states on free atoms' orbitals, made orthogonal by Löwdin's method, and our own script averages over energy, so counts and shares are approximate.", "A shell's centre is the mean energy of the middle 80% of its filled states, over all its element's atoms, and its marks are the means around their 10% and 90% points. Its count includes its share of the bonds, so a formally empty shell has one too.", "Energies are from the valence-band top, and states are counted down to −17 eV. A shell may have gaps between its marks, so its centre is a mean and needn't be a level. Weight in a distant band can pull a mark far out, and the centre too.", "The shares of the highest filled and the lowest empty state are means over any states that are degenerate with them. Those within 0.3 eV can differ, since a flatter band nearby can outweigh that state.", "The rest of the states lies in shells that aren't named, such as most elements' outer s, or in no orbital, as between the atoms. Most metals' empty p shells aren't projected on, so their neighbours' counts and shares take in part of that weight.", "The d shell of Sc is wide enough to take in part of the neighbours' states, so its weight in the filled states can be too high.", "These states are calculated without spin–orbit coupling, which would split Pb 6p.", "The remaining notes are on the crystal's structure and ground state.", "The gap of a halide in r²SCAN+rVV10 is typically 25 to 35% too narrow, by our tests.", "With spin–orbit coupling a gap in r²SCAN+rVV10 is usually too narrow, so it needn't be nearer the real one than the gap without."], "values": {"filled_shells": {"K 3p": {"electrons_per_atom": 6.0, "centre_eV": -11.42, "lower_mark_eV": -11.4, "upper_mark_eV": -11.4}, "Pb 6s": {"electrons_per_atom": 2.0, "centre_eV": -5.54, "lower_mark_eV": -7.1, "upper_mark_eV": -0.1}, "Pb 6p": {"electrons_per_atom": 1.2, "centre_eV": null, "lower_mark_eV": null, "upper_mark_eV": -1.4}, "Sc 3d": {"electrons_per_atom": 1.5, "centre_eV": null, "lower_mark_eV": null, "upper_mark_eV": -1.3}, "Cl 3p": {"electrons_per_atom": 5.5, "centre_eV": -1.65, "lower_mark_eV": -2.8, "upper_mark_eV": -0.6}}, "shares_within_0.3_eV_of_the_valence_band_top_percent": {"Cl 3p": 77, "Pb 6s": 19, "Sc 3d": 2, "the rest": 1}, "shares_within_0.3_eV_of_the_conduction_band_bottom_percent": {"Sc 3d": 86, "Cl 3p": 8, "Pb 6p": 2, "the rest": 3}, "shares_of_the_highest_filled_state_percent": {"Cl 3p": 78, "Pb 6s": 18, "Sc 3d": 2, "the rest": 1}, "shares_of_the_lowest_empty_state_percent": {"Sc 3d": 87, "Cl 3p": 6, "Pb 6p": 4, "the rest": 4}}, "structure": {"cell": {"a": 7.09, "c": 12.414}, "sites": [["K", "2b", 0, 0, 0], ["Pb", "2c", "1/3", "2/3", 0.25], ["Sc", "2d", "2/3", "1/3", 0.25], ["Cl", "12i", 0.041, 0.3862, 0.6331]], "relaxed_in": "r²SCAN+rVV10", "starting_structure": "a calculated one from the Alexandria database"}, "ground_state": {"method": "r²SCAN+rVV10", "program": "our DFT code", "energy_above_hull_meV_per_atom": 28, "magnetic_order": "none"}, "notes_on_the_results": {"notes": ["Part of Pb 6p lies far down, among the s bands, which pull its lower mark down to −13.9 eV, and can pull its centre too, which comes out at −4.18 eV, so neither is given as a value.", "Part of Sc 3d lies far down, among the s bands, which pull its lower mark down to −10.9 eV, and can pull its centre too, which comes out at −2.74 eV, so neither is given as a value.", "The highest energy at which K 3p holds most of the states is −11.40 eV, and the next band begins 4.85 eV above that."]}, "run_times": {"this_property": ["Our DFT code, r²SCAN+rVV10 single point with density of states (18 atoms, 48 k-points, 405-point k-mesh for the density of states): 24 s on 16 vCPUs (AMD EPYC)."]}}